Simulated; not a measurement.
{"formula": "Zr3Tc2Au", "space_group": "P4/mmm", "property": "plasma frequency and Fermi velocity", "method": {"name": "r²SCAN", "program": "The DFT code and BoltzTraP2 26.3.1", "known_error": "In our tests on 28 metals, its plasma frequencies missed the measured ones by 13% in the median and were mostly too high, most of all in the magnets Fe and FeSn, at 1.7 and 2.6 times the measured."}, "notes": ["BoltzTraP2 interpolated the bands from 1125 irreducible k-points. The sums over the Fermi surface are at 300 K, without spin–orbit coupling. The plasma frequency is Drude's, unscreened. All electrons are taken to have one mean free path λ, which isn't calculated. Correlations that make electrons heavier are left out."], "structure": {"cell": {"a": 3.329, "c": 9.988}, "sites": [["Zr", "1a", 0, 0, 0], ["Zr", "2g", 0, 0, 0.3176], ["Tc", "2h", 0.5, 0.5, 0.1673], ["Au", "1d", 0.5, 0.5, 0.5]], "relaxed_in": "r²SCAN", "starting_structure": "a calculated one from the Open Quantum Materials Database"}, "values": {"plasma_frequency_eV": 4.64, "rms_fermi_velocity_1e5_m_per_s": 4.83, "resistivity_times_mean_free_path_1e-16_ohm_m2": 11.7, "lowest_plasma_frequency_eV": 4.43, "highest_plasma_frequency_eV": 5.03, "resistivity_times_mean_free_path_along_best_axis_1e-16_ohm_m2": 10.0, "resistivity_times_mean_free_path_along_worst_axis_1e-16_ohm_m2": 12.7}, "ground_state": {"method": "r²SCAN", "program": "dft", "energy_above_hull_meV_per_atom": 0, "magnetic_order": "none"}, "notes_on_the_results": {"notes": ["The plasma frequency is 4.43 eV in the ab plane and 5.03 along c, with a root mean square of 4.64. On their own k-mesh, these sums have 0.65 states per eV and atom at the Fermi level.", "The resistivity times λ is 12.7 × 10⁻¹⁶ Ω m² in the ab plane and 10.0 along c, with a harmonic mean of 11.7."]}, "run_times": {"this_property": ["r²SCAN single point with band energies, 5 runs (6 atoms, 392 k-points): from 29 s (bands at 192 k-points) to 41 s (bands at 320 k-points) on 4 vCPUs (Intel Xeon), summing to 3.0 min.", "r²SCAN single point with band energies, 2 runs (6 atoms, 392 k-points): 10 s (bands at 459 k-points) and 15 s (bands at 1,125 k-points) on 16 vCPUs (Intel Xeon).", "BoltzTraP2, band interpolation and Boltzmann transport, 4 runs (6 atoms): from 5 s (4 bands, 84 irreducible k-points) to 12 s (5 bands, 1,125 irreducible k-points) on 4 vCPUs (Intel Xeon), summing to 29 s.", "Together these used 21 vCPU-minutes."]}}